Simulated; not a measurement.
{"film": "amorphous In–Ga–Zn oxide (In:Ga:Zn = 1:3:2)", "defect": "one added O", "series": "Added O atoms in amorphous In–Ga–Zn oxide (In:Ga:Zn = 1:3:2), from site to site", "method": "Plane-wave PAW DFT in our DFT code, at the one k-point (¼, ¼, ¼) and at the film's own fixed lattice. r²SCAN found the structures, with the middle of a smooth cutoff at 330 eV in the searches and then at 540 eV. HSE06, DD-PBE0 and HISS are single points at those structures, at 510 eV. DD-PBE0 has 1/ε∞ = 0.294 of exact exchange, by the film's calculated ε∞, and HISS is a double range-separated hybrid. An even number of electrons was relaxed without spin, and then tested for a lower magnetic state in r²SCAN, but in the hybrids only at a peroxide's saddles with a narrow gap. \"HSE06, relaxed\" is no single point, but has each structure converged again in HSE06. At each charge DFT relaxed starting structures about the site. Where a first round of those gave a form of the wanted sort, with an even number of electrons, a learned potential proposed more. The lowest form of that sort was taken, which needn't be the lowest in the cell. Where hops were searched, it then settled, step by step, into any lower minimum that it reaches with its charge kept, either over less than 0.2 eV or, if that minimum is no hop away, by a way no higher than its lowest hop. The film wasn't annealed about it. At −2 the added O is an oxide ion like the rest, and is taken to be the one that is left over when all O are matched to the perfect film's sites by the least movement. At 0 two O are bonded, as a peroxide. The first starts lay within about 3.5 Å of the chosen O, and were followed wherever they relaxed to. The charge −1, which has one hole within 4.2 Å of the added O, was searched from their forms. A single hole counts as trapped if two atoms have at least 0.45 of its spin in r²SCAN, by Hirshfeld's moments. r²SCAN tends to spread a hole, and to distort the film too little about it. It may find none where a hybrid would, and the hybrids' single points may bind one too weakly. That, or a missed form, would make the correlation energy U too low. So a hole was also relaxed in HSE06 directly, with the metals pushed back from one O near the defect, and the spin set there. It began from r²SCAN's lowest minimum, or from the form with no hole, and r²SCAN's starts may include its result. In \"HSE06, relaxed\", levels and comparisons between sites take the lower of the two forms, unless that hole went over 4.2 Å away. Where it's over 0.1 eV the lower, those comparisons leave out the other methods' values that involve this charge, as a film's means always do. They leave out those values in every method where HSE06's hole didn't stay at the defect, and r²SCAN's lies over 0.2 eV above one that spread or went elsewhere. A formation energy has the Fermi level at the same method's conduction edge, counts O from ½O₂ at rest, and has Kumagai and Oba's correction for a charge's images. A level (q/q′) is the Fermi level at which those charges' lowest forms tie. Unless they say otherwise, levels are counted from the same method's conduction edge in the perfect cell, with its atoms at rest, so a positive one is in the band. The valence edge is that cell's highest filled level, and a level under it means that the holes would rather be in the band. Two charges' forms may lie at different places, and what is calculated from both then includes the energy of that move. The edges are from a 2×2×2 mesh through Γ. Electrons that spread over more than a quarter of the atoms are the band's, and give no value. Atoms' charges and spins, lengths and harmonic wavenumbers are r²SCAN's, the last with all but the defect's own atoms held. A free energy adds the ideal gases, those atoms' modes and an O₂'s spin states, less the chosen O's three modes for each O of the film that those atoms include or replace, and no other change in the film's vibrations or edges. To see whether the glass itself had relaxed, each of r²SCAN's forms was undone and relaxed, which can miss a gain. A form one hop away wasn't, and may include one. It's the end of a hop that was recorded, and others may end lower. In, Ga and Zn count as bonded to O, F or N within 2.65, 2.35 and 2.5 Å, and to Cl within 0.35 more. Two anions are bonded within 2.1 Å, or 2.3 with Cl. A metal's count of O leaves out an added O₂. Its bond to O is broken or made if it passes that length by 0.15 Å on both sides. Coordinates are in Å from the middle of the defect's anions, or from the O that has most of a lone hole, as are a form's distances to the chosen site and to other forms. The film's change leaves out any atom that is added or taken out, with its bonds.", "film's_making": "The film is modelled by 8 cubic, periodic and stoichiometric cells of 168 atoms, with no surface and no hydrogen of their own. A learned potential cooled each from a melt, at 10 K/ps from 1,900 to 700 K, at no pressure. r²SCAN relaxed the cells to zero pressure, though a cube keeps a shear stress of about 1 GPa, and aged them: it put a vacancy (neutral, and +2) or a proton at each O, or a hydride beside each metal atom, relaxed, undid that and relaxed again, and kept any form that was over 0.04 eV lower with no O–O or metal–metal bond. A wider search can still find lower ones. A sputtered or ALD film isn't made so, and its structure may differ.", "known_errors": "At 30 sites of ten such defects in three compositions, r²SCAN's search was repeated with up to twice the starts and other random shakes. Of their 55 forms, 51 kept their energy within 0.05 eV. The other four differed by 0.3 to 0.5 eV (20 to 35% of r²SCAN's mean gap), two each way, so a search can miss a lower form. In cells four times as large, relaxed again in r²SCAN at the lower cutoff and with no new search, 55 formation energies moved by 0.13 eV, and 39 levels by 0.12 (root mean squares; both about 9% of that gap). Those of charged added O, of two holes and of two trapped electrons moved by up to 0.5. At the same structures, 16 r²SCAN levels differed in VASP by 0.04 eV, and 47 formation energies by 0.08 (root mean squares; 3 and 6% of that gap). From each method's conduction edge, 27 two-electron levels of added O, and of N, F or Cl in an O's place, lay on average 0.60 eV higher in r²SCAN than in the RPA with G₀W₀'s edge, and 0.42 higher in HSE06 (20 and 14% of G₀W₀'s gap). DD-PBE0's and HISS's differed from the RPA's by 2 and 4% of it (root mean squares).", "lab_check": "No energy or level of this defect in an amorphous film was compared with a measurement, so those and their trends with composition are unchecked. We found no sound measured energy of a peroxide of In, Ga or Zn. In crystals, the enthalpies of making Li₂O₂, SrO₂ and BaO₂ from their metals' oxides and O₂ were compared with measured ones, at 298 K and with r²SCAN's harmonic modes. HSE06's were too high by 0.29 eV for each added O (a root mean square; 49% of their size), which misses our bar of 0.2 eV, DD-PBE0's by 49%, HISS's by 41% and r²SCAN's by 27%. HSE06's changes between metals were off by 17% of the measured changes, within our bar of 50%. HSE06's gap of amorphous InGaZnO₄ is 21% under measured ones, and DD-PBE0's and HISS's are 8 to 9% over.", "cell": {"atoms": "In12 Ga36 Zn24 O96", "side_Å": 12.78, "film's_density_g/cm³": 5.48}, "site": "cell 3, site 119, an O that was chosen at random, apart from its cell's others", "cell's_gap_eV": {"r²SCAN": 1.78, "HSE06": 2.94, "DD-PBE0": 4.08, "HISS": 3.87, "HSE06, relaxed": 3.0}, "calculated_static_permittivity_in_the_correction": 11.3, "charges": [{"charge": "0", "starting_structures": "51", "it_is": "a peroxide ion", "bonds": ["O–O at 1.492 Å"], "its_anions": [{"atom": "O", "its_metals_(and_how_many_O_each_has)": "Zn at 1.98 Å (4 O), Zn at 2.07 Å (4 O)", "Bader_charge_e": -0.69}, {"atom": "O", "its_metals_(and_how_many_O_each_has)": "Ga at 1.85 Å (4 O), Ga at 2.13 Å (5 O)", "Bader_charge_e": -0.73}], "from_the_chosen_site_Å": 3.51, "film's_change": {"furthest_move": "O by 0.64 Å", "move_over_0.5_Å": "1 O", "bonds_broken": "1 Ga–O"}, "its_own_atoms'_wavenumbers_cm⁻¹": [870, 563, 464, 302, 246, 194], "to_add_for_a_free_energy_eV": {"against": "0.2 bar of O₂"}}, {"charge": "−1", "starting_structures": "15", "its_anions": [{"atom": "O", "its_metals_(and_how_many_O_each_has)": "Ga at 1.88 Å (5 O), Ga at 1.96 Å (5 O), Zn at 2.10 Å (5 O)", "Bader_charge_e": -1.1, "spin": 0.35}], "atoms_with_at_least_0.1_of_the_hole's_spin": [{"atom": "O", "its_metals_(and_how_many_O_each_has)": "Zn at 1.97 Å (4 O), Zn at 2.05 Å (4 O), Ga at 2.07 Å (5 O), Zn at 2.09 Å (5 O)", "Bader_charge_e": -1.05, "spin": 0.43, "is_the_defect's_own_atom": false}, {"atom": "O", "its_metals_(and_how_many_O_each_has)": "Ga at 1.88 Å (5 O), Ga at 1.96 Å (5 O), Zn at 2.10 Å (5 O)", "Bader_charge_e": -1.1, "spin": 0.35, "from_the_first_Å": 2.29, "is_the_defect's_own_atom": true}, {"atom": "O", "its_metals_(and_how_many_O_each_has)": "Ga at 1.87 Å (5 O), Zn at 1.91 Å (4 O), In at 2.24 Å (6 O)", "Bader_charge_e": -1.25, "spin": 0.11, "from_the_first_Å": 2.61, "is_the_defect's_own_atom": false}], "from_the_chosen_site_Å": 4.43, "film's_change": {"furthest_move": "Zn by 1.58 Å", "move_over_0.5_Å": "2 Zn and 1 O", "bonds_broken": "2 Zn–O", "bonds_made": "1 Ga–O and 3 Zn–O"}, "of_which_the_images'_correction_in_r²SCAN_eV": 0.08, "the_hole_as_it_relaxed_in_HSE06_directly,_with_that_method's_lengths_and_spins": {"its_anions": [{"atom": "O", "its_metals_(and_how_many_O_each_has)": "Ga at 1.90 Å (5 O), Ga at 1.98 Å (5 O), Zn at 2.03 Å (5 O)", "spin": 0.45}], "atoms_with_at_least_0.1_of_the_hole's_spin": [{"atom": "O", "its_metals_(and_how_many_O_each_has)": "Zn at 1.96 Å (4 O), Zn at 2.03 Å (4 O), Ga at 2.03 Å (5 O), Zn at 2.35 Å (5 O)", "spin": 0.48, "is_the_defect's_own_atom": false}, {"atom": "O", "its_metals_(and_how_many_O_each_has)": "Ga at 1.90 Å (5 O), Ga at 1.98 Å (5 O), Zn at 2.03 Å (5 O)", "spin": 0.45, "from_the_first_Å": 2.2, "is_the_defect's_own_atom": true}], "from_the_chosen_site_Å": 4.21, "from_the_other_charges'_forms_Å": {"0": 1.0, "−2": 0.3}, "film's_change": {"furthest_move": "Zn by 1.64 Å", "move_over_0.5_Å": "1 Zn, 2 O and 1 Ga", "bonds_broken": "2 Zn–O", "bonds_made": "1 Ga–O and 3 Zn–O"}}}, {"charge": "−2", "starting_structures": "39", "it_is": "an oxide ion", "its_anions": [{"atom": "O", "its_metals_(and_how_many_O_each_has)": "Ga at 1.90 Å (5 O), Ga at 1.90 Å (5 O), Zn at 2.05 Å (5 O)", "Bader_charge_e": -1.3}], "from_the_chosen_site_Å": 4.5, "film's_change": {"furthest_move": "Zn by 1.64 Å", "move_over_0.5_Å": "2 Zn, 2 O and 1 Ga", "bonds_broken": "2 Zn–O", "bonds_made": "1 Ga–O and 4 Zn–O"}, "its_own_atoms'_wavenumbers_cm⁻¹": [556, 454, 378], "highest_filled_Kohn–Sham_level,_where_it's_over_the_valence_edge_and_lies_at_the_defect,_from_the_conduction_edge_eV": {"r²SCAN": -1.0, "HSE06": -2.15, "DD-PBE0": -3.29, "HISS": -3.09, "HSE06, relaxed": -2.17}, "of_which_the_images'_correction_in_r²SCAN_eV": 0.39, "to_add_for_a_free_energy_eV": {"against": "0.2 bar of O₂", "100 °C": 0.4}}], "between_the_charges'_forms_in_r²SCAN_Å": {"0 and −1": 1.2, "0 and −2": 1.3, "−1 and −2": 0.1}, "levels_from_the_conduction_edge_eV": {"(0/−2)": {"HSE06, relaxed": -1.22}, "(0/−1)": {"HSE06, relaxed": -0.98}, "(−1/−2)": {"HSE06, relaxed": -1.46}}, "those_levels_over_the_valence_edge_eV": {"(0/−2)": {"HSE06, relaxed": 1.78}, "(0/−1)": {"HSE06, relaxed": 2.02}, "(−1/−2)": {"HSE06, relaxed": 1.54}}, "correlation_energy_U,_the_second_electron's_level_less_the_first's_eV": {"HSE06, relaxed": -0.48}, "stablest_of_these_charges_at_the_conduction_edge,_before_any_hop": {"r²SCAN": "−2", "HSE06": "−2", "DD-PBE0": "−2", "HISS": "−2", "HSE06, relaxed": "−2"}, "those_methods_agree_on_it": true, "notes": ["At charge −2, this is the form into which it settled while its hops were searched, 0.06 eV under the first search's lowest in r²SCAN.", "At charge −1, relaxing in HSE06 led to another structure, with a move of 0.8 Å, so that has no value.", "At charge −1, the film doesn't go back once the defect is undone, but in r²SCAN stays 0.16 eV over where it began.", "At charge −2, the film doesn't go back once the defect is undone, but in r²SCAN stays 0.16 eV over where it began."], "note_on_the_runs": "A run of rough relaxations has up to four, with the time of all and the steps of the longest.", "run_times": ["rough r²SCAN relaxations of a search, in our DFT code, 44 runs (168 to 169 atoms): 167 to 1,721 s each on 4 vCPUs (AMD EPYC, AMD EPYC 9755, Intel Xeon).", "relaxations with a learned potential, and not DFT, 2 runs (169 atoms): 6 to 8 s each on one shared H100.", "r²SCAN relaxation and single point, in our DFT code, 10 runs (168 to 169 atoms): 174 to 670 s each on 8 vCPUs (AMD EPYC, AMD EPYC 9755, Intel Xeon).", "single points in HSE06, DD-PBE0, HISS, with the search for lower states, in our DFT code, 5 runs (169 atoms): 40 to 118 s each on one H100.", "HSE06 relaxation and single point, in our DFT code, 7 runs (169 atoms): 21 to 59 s each on one H100.", "r²SCAN force constants by finite differences, in our DFT code, 4 runs (168 to 169 atoms): 250 to 353 s each on 8 vCPUs (AMD EPYC, AMD EPYC 9755, Intel Xeon).", "the molecule O₂ in each method, in our DFT code (2 atoms): 68 s on one H200.", "rough r²SCAN relaxations of a search, in our DFT code (168 atoms): 55 s on 8 vCPUs (AMD EPYC).", "single points in HSE06, DD-PBE0, HISS, with the search for lower states, in our DFT code (168 atoms): 39 s on one H200.", "HSE06 relaxation and single point, in our DFT code (168 atoms): 19 s on one H200.", "single points in r²SCAN, HSE06, DD-PBE0, HISS, with the search for lower states, in our DFT code (168 atoms): 130 s on one H200.", "single points in HSE06, with the search for lower states, in our DFT code (168 atoms): 36 s on one H200."]}